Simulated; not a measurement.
{"material": "amorphous Sc₀.₈Si₀.₂O₀.₉₇N₀.₄₂ on GaN", "family": "amorphous insulators on GaN and silicon carbide", "design": {"channel": "GaN", "host": "Sc", "guest": "Si", "share": 0.2, "nitrogen": 0.3}, "what": "one periodic stack of amorphous Sc₀.₈Si₀.₂O₀.₉₇N₀.₄₂ and GaN(0001), with two interfaces", "formula": "Ga120Sc40H18N144O53Si10", "method": "Quenched from the melt with the learned potential PET-MAD, and partly relaxed in r²SCAN with the channel's inner planes held. The barriers use this stack's line-up, HSE06 edges for the channel, and dielectric-dependent PBE0 edges for the vibrating glass. The channel is two mirrored halves, whose backs are capped with hydrogen and face each other across a gap.", "check_against_measurements": {"summary": "Barriers for holes were compared with 18 photoemission values from three groups, mostly of simple oxides on GaN. A change of insulator within one group's values was 0.63 eV off, against 1.03 eV for predicting no change, but among the metal oxides alone it was hardly better than predicting no change. Barriers for electrons failed the same check (1.6 eV off, no better than no change), and oxynitrides, the interface's own dipole and the other properties are unchecked.", "properties": {"barrier for holes": {"bar": "missed, with an error in a change of 0.63 eV, where 0.5 was allowed and predicting no change gives 1.03", "least_change_taken_as_resolved": "0.65 eV"}}, "failed": {"barrier for electrons": "an error in a change of 1.63 eV, against a bar of 0.50 and 1.60 for predicting no change"}}, "known_limit": "Against 12 measured cases on GaN and SiC, ten of this method's conduction edges were within about 0.8 eV, as often high as low. MgO's was about 3 eV too low, and that of an oxide of Al and Ti 1.5 eV too high. So a change in the barrier for electrons between insulators was no better than predicting none.", "caveats": ["By our own rule, a cell is partly crystallised if its cations' strongest Bragg peak is over half a perfect crystal's. Glassy ones have 0.15 to 0.4 of it, and some lie between.", "The hybrid's gaps of these glasses can miss those of real films by about 2 eV either way. Silica's is 9.9 eV against a measured 8.9 (Afanas'ev and Stesmans, 2000), and MgO's barriers on GaN are 2.3 eV for holes and 0.1 for electrons, against a measured 1.2 and 2.8 (Supardan and colleagues, 2019)."], "quench_ps": 13.8, "partly_crystallised": false, "strongest_bragg_peak_of_the_cations": 0.344, "barriers_ev": {"electrons": 2.016, "holes": -0.453}, "r2scan_gap_at_one_k_point_ev": 1.266, "largest_force_left_ev_angstrom": 0.094, "structure_from_learned_potential": {"lattice_angstrom": [[9.567, 5.524, 0.0], [-9.567, 5.524, 0.0], [0.0, 0.0, 46.364]], "sites_fractional": [["Ga", 0.0016, 0.4997, 0.6001], ["Ga", 0.1678, 0.8318, 0.6056], ["Ga", 0.0036, 0.0009, 0.6046], ["Ga", 0.1686, 0.3326, 0.6028], ["Ga", 0.3316, 0.6679, 0.6064], ["Ga", 0.3345, 0.1658, 0.6053], ["Ga", 0.4988, 0.5025, 0.6068], ["Ga", 0.6675, 0.8339, 0.6042], ["Ga", 0.5025, 0.0012, 0.6054], ["Ga", 0.674, 0.3458, 0.6063], ["Ga", 0.8305, 0.6688, 0.6046], ["Ga", 0.8361, 0.1675, 0.6032], ["N", 0.1689, 0.6688, 0.5905], ["N", 0.3354, 0.9993, 0.5919], ["N", 0.1699, 0.1671, 0.5908], ["N", 0.3326, 0.5025, 0.5919], ["N", 0.4989, 0.8343, 0.5915], ["N", 0.5024, 0.3355, 0.593], ["N", 0.6613, 0.666, 0.5906], ["N", 0.8362, 0.0016, 0.5911], ["N", 0.6691, 0.1726, 0.5933], ["N", 0.8357, 0.5033, 0.5902], ["N", 0.0028, 0.8345, 0.5912], ["N", 0.0007, 0.3301, 0.5892], ["Ga", 0.1683, 0.6682, 0.5486], ["Ga", 0.3333, 0.9996, 0.5494], ["Ga", 0.167, 0.1663, 0.5487], ["Ga", 0.334, 0.5012, 0.5494], ["Ga", 0.4995, 0.8331, 0.5493], ["Ga", 0.5004, 0.334, 0.5499], ["Ga", 0.6655, 0.6662, 0.549], ["Ga", 0.8338, 0.9998, 0.5488], ["Ga", 0.6666, 0.1677, 0.5495], ["Ga", 0.8328, 0.5004, 0.5484], ["Ga", 0.0005, 0.8332, 0.5492], ["Ga", 0.0002, 0.3323, 0.5477], ["N", 0.0, 0.5, 0.5353], ["N", 0.1667, 0.8333, 0.5353], ["N", 0.0, 0.0, 0.5353], ["N", 0.1667, 0.3333, 0.5353], ["N", 0.3333, 0.6667, 0.5353], ["N", 0.3333, 0.1667, 0.5353], ["N", 0.5, 0.5, 0.5353], ["N", 0.6667, 0.8333, 0.5353], ["N", 0.5, 0.0, 0.5353], ["N", 0.6667, 0.3333, 0.5353], ["N", 0.8333, 0.6667, 0.5353], ["N", 0.8333, 0.1667, 0.5353], ["Ga", 0.0, 0.5, 0.4931], ["Ga", 0.1667, 0.8333, 0.4931], ["Ga", 0.0, 0.0, 0.4931], ["Ga", 0.1667, 0.3333, 0.4931], ["Ga", 0.3333, 0.6667, 0.4931], ["Ga", 0.3333, 0.1667, 0.4931], ["Ga", 0.5, 0.5, 0.4931], ["Ga", 0.6667, 0.8333, 0.4931], ["Ga", 0.5, 0.0, 0.4931], ["Ga", 0.6667, 0.3333, 0.4931], ["Ga", 0.8333, 0.6667, 0.4931], ["Ga", 0.8333, 0.1667, 0.4931], ["N", 0.1667, 0.6667, 0.4793], ["N", 0.3333, 1.0, 0.4793], ["N", 0.1667, 0.1667, 0.4793], ["N", 0.3333, 0.5, 0.4793], ["N", 0.5, 0.8333, 0.4793], ["N", 0.5, 0.3333, 0.4793], ["N", 0.6667, 0.6667, 0.4793], ["N", 0.8333, 1.0, 0.4793], ["N", 0.6667, 0.1667, 0.4793], ["N", 0.8333, 0.5, 0.4793], ["N", 0.0, 0.8333, 0.4793], ["N", 1.0, 0.3333, 0.4793], ["Ga", 0.1667, 0.6667, 0.4371], ["Ga", 0.3333, 1.0, 0.4371], ["Ga", 0.1667, 0.1667, 0.4371], ["Ga", 0.3333, 0.5, 0.4371], ["Ga", 0.5, 0.8333, 0.4371], ["Ga", 0.5, 0.3333, 0.4371], ["Ga", 0.6667, 0.6667, 0.4371], ["Ga", 0.8333, 1.0, 0.4371], ["Ga", 0.6667, 0.1667, 0.4371], ["Ga", 0.8333, 0.5, 0.4371], ["Ga", 0.0, 0.8333, 0.4371], ["Ga", 1.0, 0.3333, 0.4371], ["N", 0.0, 0.5, 0.4233], ["N", 0.1667, 0.8333, 0.4233], ["N", 0.0, 0.0, 0.4233], ["N", 0.1667, 0.3333, 0.4233], ["N", 0.3333, 0.6667, 0.4233], ["N", 0.3333, 0.1667, 0.4233], ["N", 0.5, 0.5, 0.4233], ["N", 0.6667, 0.8333, 0.4233], ["N", 0.5, 0.0, 0.4233], ["N", 0.6667, 0.3333, 0.4233], ["N", 0.8333, 0.6667, 0.4233], ["N", 0.8333, 0.1667, 0.4233], ["Ga", 0.0, 0.5, 0.3811], ["Ga", 0.1667, 0.8333, 0.3811], ["Ga", 0.0, 0.0, 0.3811], ["Ga", 0.1667, 0.3333, 0.3811], ["Ga", 0.3333, 0.6667, 0.3811], ["Ga", 0.3333, 0.1667, 0.3811], ["Ga", 0.5, 0.5, 0.3811], ["Ga", 0.6667, 0.8333, 0.3811], ["Ga", 0.5, 0.0, 0.3811], ["Ga", 0.6667, 0.3333, 0.3811], ["Ga", 0.8333, 0.6667, 0.3811], ["Ga", 0.8333, 0.1667, 0.3811], ["N", 0.1667, 0.6667, 0.3673], ["N", 0.3333, 1.0, 0.3673], ["N", 0.1667, 0.1667, 0.3673], ["N", 0.3333, 0.5, 0.3673], ["N", 0.5, 0.8333, 0.3673], ["N", 0.5, 0.3333, 0.3673], ["N", 0.6667, 0.6667, 0.3673], ["N", 0.8333, 1.0, 0.3673], ["N", 0.6667, 0.1667, 0.3673], ["N", 0.8333, 0.5, 0.3673], ["N", 0.0, 0.8333, 0.3673], ["N", 1.0, 0.3333, 0.3673], ["H", 0.3333, 1.0, 0.3453], ["H", 0.1667, 0.1667, 0.3453], ["H", 0.3333, 0.5, 0.3453], ["H", 0.5, 0.8333, 0.3453], ["H", 0.6667, 0.6667, 0.3453], ["H", 0.6667, 0.1667, 0.3453], ["H", 0.8333, 0.5, 0.3453], ["H", 0.0, 0.8333, 0.3453], ["H", 1.0, 0.3333, 0.3453], ["Ga", 0.0003, 0.4957, 0.0017], ["Ga", 0.1646, 0.8354, 0.0003], ["Ga", 0.0008, 0.0012, 0.002], ["Ga", 0.1694, 0.3351, 0.9985], ["Ga", 0.3312, 0.6678, 0.997], ["Ga", 0.3338, 0.1686, 0.9995], ["Ga", 0.4983, 0.511, 0.9966], ["Ga", 0.6629, 0.8369, 0.001], ["Ga", 0.4968, 0.9971, 0.9969], ["Ga", 0.6654, 0.3333, 0.0071], ["Ga", 0.8326, 0.6667, 0.0022], ["Ga", 0.8367, 0.1638, 0.9994], ["N", 0.1646, 0.668, 0.013], ["N", 0.3332, 0.0018, 0.0128], ["N", 0.1694, 0.1693, 0.0138], ["N", 0.334, 0.5052, 0.0137], ["N", 0.4929, 0.8335, 0.0134], ["N", 0.4999, 0.339, 0.0124], ["N", 0.6664, 0.6695, 0.0136], ["N", 0.833, 0.9992, 0.0149], ["N", 0.6652, 0.164, 0.0119], ["N", 0.8341, 0.4975, 0.015], ["N", 0.9997, 0.8327, 0.0146], ["N", 0.9996, 0.3305, 0.0142], ["Ga", 0.1678, 0.6673, 0.0557], ["Ga", 0.3337, 0.0003, 0.0555], ["Ga", 0.1672, 0.1679, 0.056], ["Ga", 0.3335, 0.5012, 0.0553], ["Ga", 0.498, 0.8326, 0.0556], ["Ga", 0.4979, 0.3347, 0.0562], ["Ga", 0.6656, 0.6668, 0.0558], ["Ga", 0.8332, 0.9995, 0.0565], ["Ga", 0.6665, 0.1639, 0.0562], ["Ga", 0.8352, 0.501, 0.0575], ["Ga", 0.0006, 0.8336, 0.0566], ["Ga", 0.0006, 0.3325, 0.0561], ["N", 0.0, 0.5, 0.0698], ["N", 0.1667, 0.8333, 0.0698], ["N", 0.0, 0.0, 0.0698], ["N", 0.1667, 0.3333, 0.0698], ["N", 0.3333, 0.6667, 0.0698], ["N", 0.3333, 0.1667, 0.0698], ["N", 0.5, 0.5, 0.0698], ["N", 0.6667, 0.8333, 0.0698], ["N", 0.5, 0.0, 0.0698], ["N", 0.6667, 0.3333, 0.0698], ["N", 0.8333, 0.6667, 0.0698], ["N", 0.8333, 0.1667, 0.0698], ["Ga", 0.0, 0.5, 0.112], ["Ga", 0.1667, 0.8333, 0.112], ["Ga", 0.0, 0.0, 0.112], ["Ga", 0.1667, 0.3333, 0.112], ["Ga", 0.3333, 0.6667, 0.112], ["Ga", 0.3333, 0.1667, 0.112], ["Ga", 0.5, 0.5, 0.112], ["Ga", 0.6667, 0.8333, 0.112], ["Ga", 0.5, 0.0, 0.112], ["Ga", 0.6667, 0.3333, 0.112], ["Ga", 0.8333, 0.6667, 0.112], ["Ga", 0.8333, 0.1667, 0.112], ["N", 0.1667, 0.6667, 0.1258], ["N", 0.3333, 1.0, 0.1258], ["N", 0.1667, 0.1667, 0.1258], ["N", 0.3333, 0.5, 0.1258], ["N", 0.5, 0.8333, 0.1258], ["N", 0.5, 0.3333, 0.1258], ["N", 0.6667, 0.6667, 0.1258], ["N", 0.8333, 1.0, 0.1258], ["N", 0.6667, 0.1667, 0.1258], ["N", 0.8333, 0.5, 0.1258], ["N", 0.0, 0.8333, 0.1258], ["N", 1.0, 0.3333, 0.1258], ["Ga", 0.1667, 0.6667, 0.1681], ["Ga", 0.3333, 1.0, 0.1681], ["Ga", 0.1667, 0.1667, 0.1681], ["Ga", 0.3333, 0.5, 0.1681], ["Ga", 0.5, 0.8333, 0.1681], ["Ga", 0.5, 0.3333, 0.1681], ["Ga", 0.6667, 0.6667, 0.1681], ["Ga", 0.8333, 1.0, 0.1681], ["Ga", 0.6667, 0.1667, 0.1681], ["Ga", 0.8333, 0.5, 0.1681], ["Ga", 0.0, 0.8333, 0.1681], ["Ga", 1.0, 0.3333, 0.1681], ["N", 0.0, 0.5, 0.1819], ["N", 0.1667, 0.8333, 0.1819], ["N", 0.0, 0.0, 0.1819], ["N", 0.1667, 0.3333, 0.1819], ["N", 0.3333, 0.6667, 0.1819], ["N", 0.3333, 0.1667, 0.1819], ["N", 0.5, 0.5, 0.1819], ["N", 0.6667, 0.8333, 0.1819], ["N", 0.5, 0.0, 0.1819], ["N", 0.6667, 0.3333, 0.1819], ["N", 0.8333, 0.6667, 0.1819], ["N", 0.8333, 0.1667, 0.1819], ["Ga", 0.0, 0.5, 0.2241], ["Ga", 0.1667, 0.8333, 0.2241], ["Ga", 0.0, 0.0, 0.2241], ["Ga", 0.1667, 0.3333, 0.2241], ["Ga", 0.3333, 0.6667, 0.2241], ["Ga", 0.3333, 0.1667, 0.2241], ["Ga", 0.5, 0.5, 0.2241], ["Ga", 0.6667, 0.8333, 0.2241], ["Ga", 0.5, 0.0, 0.2241], ["Ga", 0.6667, 0.3333, 0.2241], ["Ga", 0.8333, 0.6667, 0.2241], ["Ga", 0.8333, 0.1667, 0.2241], ["N", 0.1667, 0.6667, 0.2379], ["N", 0.3333, 1.0, 0.2379], ["N", 0.1667, 0.1667, 0.2379], ["N", 0.3333, 0.5, 0.2379], ["N", 0.5, 0.8333, 0.2379], ["N", 0.5, 0.3333, 0.2379], ["N", 0.6667, 0.6667, 0.2379], ["N", 0.8333, 1.0, 0.2379], ["N", 0.6667, 0.1667, 0.2379], ["N", 0.8333, 0.5, 0.2379], ["N", 0.0, 0.8333, 0.2379], ["N", 1.0, 0.3333, 0.2379], ["H", 0.3333, 1.0, 0.2599], ["H", 0.1667, 0.1667, 0.2599], ["H", 0.3333, 0.5, 0.2599], ["H", 0.5, 0.8333, 0.2599], ["H", 0.6667, 0.6667, 0.2599], ["H", 0.6667, 0.1667, 0.2599], ["H", 0.8333, 0.5, 0.2599], ["H", 0.0, 0.8333, 0.2599], ["H", 1.0, 0.3333, 0.2599], ["Sc", 0.9962, 0.649, 0.9394], ["N", 0.0207, 0.1574, 0.754], ["O", 0.1695, 0.9658, 0.6942], ["N", 0.6921, 0.7291, 0.8523], ["O", 0.0171, 0.4892, 0.9601], ["N", 0.2572, 0.748, 0.8426], ["Sc", 0.5961, 0.9956, 0.7294], ["Sc", 0.9884, 0.8098, 0.6656], ["N", 0.1829, 0.3577, 0.9586], ["Sc", 0.1292, 0.2736, 0.8311], ["Sc", 0.8383, 0.9864, 0.6695], ["O", 0.0255, 0.736, 0.7425], ["Si", 0.6301, 0.31, 0.8258], ["Si", 0.7691, 0.538, 0.6667], ["O", 0.4721, 0.9997, 0.9571], ["N", 0.1512, 0.5791, 0.7968], ["N", 0.8121, 0.8212, 0.7475], ["Sc", 0.2296, 0.8913, 0.8637], ["Sc", 0.9737, 0.4348, 0.8266], ["O", 0.0036, 0.9893, 0.9624], ["Sc", 0.6833, 0.5665, 0.9346], ["N", 0.6637, 0.6288, 0.7891], ["Sc", 0.311, 0.8444, 0.9335], ["Sc", 0.563, 0.3333, 0.7236], ["Sc", 0.7512, 0.2881, 0.7696], ["Si", 0.0527, 0.1051, 0.891], ["O", 0.7311, 0.2544, 0.9177], ["Sc", 0.9414, 0.2369, 0.7204], ["O", 0.4125, 0.9017, 0.7015], ["O", 0.6585, 0.255, 0.8557], ["O", 0.004, 0.9977, 0.6448], ["Sc", 0.964, 0.5441, 0.7244], ["N", 0.1624, 0.4609, 0.8472], ["O", 0.3392, 0.1733, 0.9584], ["O", 0.849, 0.1461, 0.9604], ["Sc", 0.1845, 0.1756, 0.6706], ["O", 0.1346, 0.3038, 0.6437], ["Sc", 0.3999, 0.1028, 0.7744], ["O", 0.6689, 0.8671, 0.643], ["O", 0.6639, 0.9032, 0.6973], ["O", 0.3257, 0.6846, 0.6465], ["O", 0.9551, 0.7372, 0.8013], ["O", 0.4636, 0.6206, 0.6937], ["O", 0.3361, 0.0084, 0.9078], ["O", 0.4565, 0.479, 0.6453], ["O", 0.0005, 0.9497, 0.9071], ["O", 0.5618, 0.1568, 0.7454], ["Sc", 0.8304, 0.782, 0.8863], ["Sc", 0.3601, 0.3456, 0.9356], ["Sc", 0.0134, 0.9272, 0.8269], ["O", 0.5111, 0.1913, 0.6892], ["Si", 0.2656, 0.6107, 0.8256], ["O", 0.1543, 0.8386, 0.9581], ["Sc", 0.5009, 0.8245, 0.6676], ["O", 0.7541, 0.4593, 0.7437], ["Sc", 0.9155, 0.2736, 0.9282], ["O", 0.0132, 0.1233, 0.6957], ["O", 0.2484, 0.3241, 0.7946], ["O", 0.7877, 0.4098, 0.8081], ["O", 0.2114, 0.9659, 0.8211], ["N", 0.6353, 0.514, 0.6915], ["O", 0.2134, 0.0552, 0.7482], ["O", 0.4483, 0.3158, 0.7598], ["O", 0.8598, 0.1951, 0.6459], ["Sc", 0.2247, 0.5956, 0.8824], ["N", 0.5665, 0.4186, 0.8305], ["N", 0.9304, 0.5939, 0.6828], ["Sc", 0.4681, 0.4695, 0.8005], ["O", 0.9279, 0.5022, 0.864], ["N", 0.1393, 0.7207, 0.901], ["O", 0.8701, 0.9736, 0.8], ["O", 0.112, 0.455, 0.9142], ["Sc", 0.6796, 0.8141, 0.7801], ["Si", 0.902, 0.1159, 0.7822], ["Sc", 0.683, 0.7415, 0.713], ["N", 0.0616, 0.0965, 0.8553], ["Sc", 0.5108, 0.1666, 0.9292], ["N", 0.551, 0.3601, 0.9167], ["N", 0.9603, 0.2588, 0.805], ["O", 0.7482, 0.1612, 0.7032], ["Sc", 0.2478, 0.26, 0.7521], ["N", 0.9983, 0.7846, 0.8592], ["O", 0.713, 0.3814, 0.6477], ["Sc", 0.1675, 0.7808, 0.8007], ["O", 0.5577, 0.1845, 0.8021], ["N", 0.3054, 0.6645, 0.9541], ["O", 0.8409, 0.6292, 0.9639], ["Si", 0.4728, 0.4816, 0.6798], ["O", 0.0305, 0.4744, 0.6386], ["N", 0.4396, 0.6741, 0.8878], ["Sc", 0.3523, 0.6419, 0.7279], ["N", 0.8104, 0.6701, 0.6434], ["Sc", 0.52, 0.7081, 0.9344], ["Sc", 0.2196, 0.8667, 0.7299], ["Si", 0.5228, 0.6815, 0.8564], ["O", 0.3086, 0.1376, 0.6446], ["O", 0.5145, 0.0134, 0.6467], ["O", 0.6487, 0.868, 0.9626], ["Si", 0.0123, 0.3355, 0.655], ["O", 0.1674, 0.8163, 0.6465], ["O", 0.5338, 0.7852, 0.7465], ["O", 0.2675, 0.4568, 0.7438], ["Sc", 0.752, 0.6132, 0.8265], ["N", 0.714, 0.7594, 0.9206], ["O", 0.3487, 0.3349, 0.6948], ["Si", 0.9865, 0.6537, 0.8804], ["O", 0.3155, 0.8912, 0.7679], ["N", 0.5014, 0.5329, 0.9561], ["N", 0.9439, 0.378, 0.7484], ["Sc", 0.3491, 0.0152, 0.6714], ["O", 0.034, 0.3881, 0.6877], ["O", 0.9271, 0.1277, 0.9052], ["N", 0.4332, 0.6339, 0.8238], ["O", 0.1998, 0.1933, 0.9094], ["O", 0.8704, 0.8504, 0.6929], ["N", 0.8514, 0.6037, 0.9049], ["Sc", 0.1071, 0.4041, 0.7729], ["Sc", 0.0017, 0.9737, 0.7298], ["Sc", 0.6661, 0.1959, 0.6686], ["O", 0.75, 0.0793, 0.7656], ["Sc", 0.8333, 0.959, 0.9398], ["O", 0.1857, 0.6608, 0.7127], ["Sc", 0.8352, 0.6631, 0.7649], ["Sc", 0.7174, 0.3819, 0.8893], ["Si", 0.1726, 0.496, 0.9476], ["Sc", 0.1623, 0.0205, 0.9362], ["Sc", 0.1335, 0.6326, 0.6689]]}, "structure_after_r2scan": {"lattice_angstrom": [[9.567, 5.524, 0.0], [-9.567, 5.524, 0.0], [0.0, 0.0, 46.364]], "sites_fractional": [["Ga", 0.003, 0.4977, 0.6005], ["Ga", 0.1687, 0.8299, 0.6059], ["Ga", 0.0038, 0.9987, 0.6055], ["Ga", 0.1701, 0.3306, 0.6032], ["Ga", 0.3327, 0.6661, 0.6067], ["Ga", 0.3356, 0.1635, 0.6058], ["Ga", 0.5001, 0.5008, 0.607], ["Ga", 0.6687, 0.8328, 0.6051], ["Ga", 0.5036, 0.999, 0.606], ["Ga", 0.6755, 0.344, 0.607], ["Ga", 0.8319, 0.6671, 0.6051], ["Ga", 0.8375, 0.166, 0.6036], ["N", 0.1697, 0.6669, 0.5906], ["N", 0.3366, 0.9973, 0.592], ["N", 0.1707, 0.1649, 0.5911], ["N", 0.3337, 0.5006, 0.5919], ["N", 0.5004, 0.8327, 0.5917], ["N", 0.5038, 0.3339, 0.5932], ["N", 0.6628, 0.6652, 0.5909], ["N", 0.837, 0.0001, 0.5913], ["N", 0.6704, 0.171, 0.5933], ["N", 0.8371, 0.5013, 0.5904], ["N", 0.0038, 0.8333, 0.5914], ["N", 0.0023, 0.3285, 0.5893], ["Ga", 0.1684, 0.6681, 0.5489], ["Ga", 0.3335, 0.9993, 0.5497], ["Ga", 0.167, 0.1659, 0.5491], ["Ga", 0.334, 0.501, 0.5496], ["Ga", 0.4998, 0.833, 0.5497], ["Ga", 0.5006, 0.3338, 0.5502], ["Ga", 0.6655, 0.6663, 0.5494], ["Ga", 0.8339, 0.9995, 0.5492], ["Ga", 0.6667, 0.1676, 0.5499], ["Ga", 0.8329, 0.5003, 0.5488], ["Ga", 0.0007, 0.8332, 0.5496], ["Ga", 0.0004, 0.3321, 0.5479], ["N", 0.0, 0.5, 0.5353], ["N", 0.1667, 0.8333, 0.5353], ["N", 0.0, 0.0, 0.5353], ["N", 0.1667, 0.3333, 0.5353], ["N", 0.3333, 0.6667, 0.5353], ["N", 0.3333, 0.1667, 0.5353], ["N", 0.5, 0.5, 0.5353], ["N", 0.6667, 0.8333, 0.5353], ["N", 0.5, 0.0, 0.5353], ["N", 0.6667, 0.3333, 0.5353], ["N", 0.8333, 0.6667, 0.5353], ["N", 0.8333, 0.1667, 0.5353], ["Ga", 0.0, 0.5, 0.4931], ["Ga", 0.1667, 0.8333, 0.4931], ["Ga", 0.0, 0.0, 0.4931], ["Ga", 0.1667, 0.3333, 0.4931], ["Ga", 0.3333, 0.6667, 0.4931], ["Ga", 0.3333, 0.1667, 0.4931], ["Ga", 0.5, 0.5, 0.4931], ["Ga", 0.6667, 0.8333, 0.4931], ["Ga", 0.5, 0.0, 0.4931], ["Ga", 0.6667, 0.3333, 0.4931], ["Ga", 0.8333, 0.6667, 0.4931], ["Ga", 0.8333, 0.1667, 0.4931], ["N", 0.1667, 0.6667, 0.4793], ["N", 0.3333, 1.0, 0.4793], ["N", 0.1667, 0.1667, 0.4793], ["N", 0.3333, 0.5, 0.4793], ["N", 0.5, 0.8333, 0.4793], ["N", 0.5, 0.3333, 0.4793], ["N", 0.6667, 0.6667, 0.4793], ["N", 0.8333, 1.0, 0.4793], ["N", 0.6667, 0.1667, 0.4793], ["N", 0.8333, 0.5, 0.4793], ["N", 0.0, 0.8333, 0.4793], ["N", 1.0, 0.3333, 0.4793], ["Ga", 0.1667, 0.6667, 0.4371], ["Ga", 0.3333, 1.0, 0.4371], ["Ga", 0.1667, 0.1667, 0.4371], ["Ga", 0.3333, 0.5, 0.4371], ["Ga", 0.5, 0.8333, 0.4371], ["Ga", 0.5, 0.3333, 0.4371], ["Ga", 0.6667, 0.6667, 0.4371], ["Ga", 0.8333, 1.0, 0.4371], ["Ga", 0.6667, 0.1667, 0.4371], ["Ga", 0.8333, 0.5, 0.4371], ["Ga", 0.0, 0.8333, 0.4371], ["Ga", 1.0, 0.3333, 0.4371], ["N", 0.0, 0.5, 0.4233], ["N", 0.1667, 0.8333, 0.4233], ["N", 0.0, 0.0, 0.4233], ["N", 0.1667, 0.3333, 0.4233], ["N", 0.3333, 0.6667, 0.4233], ["N", 0.3333, 0.1667, 0.4233], ["N", 0.5, 0.5, 0.4233], ["N", 0.6667, 0.8333, 0.4233], ["N", 0.5, 0.0, 0.4233], ["N", 0.6667, 0.3333, 0.4233], ["N", 0.8333, 0.6667, 0.4233], ["N", 0.8333, 0.1667, 0.4233], ["Ga", 0.0, 0.5, 0.3811], ["Ga", 0.1667, 0.8333, 0.3811], ["Ga", 0.0, 0.0, 0.3811], ["Ga", 0.1667, 0.3333, 0.3811], ["Ga", 0.3333, 0.6667, 0.3811], ["Ga", 0.3333, 0.1667, 0.3811], ["Ga", 0.5, 0.5, 0.3811], ["Ga", 0.6667, 0.8333, 0.3811], ["Ga", 0.5, 0.0, 0.3811], ["Ga", 0.6667, 0.3333, 0.3811], ["Ga", 0.8333, 0.6667, 0.3811], ["Ga", 0.8333, 0.1667, 0.3811], ["N", 0.1667, 0.6667, 0.3673], ["N", 0.3333, 1.0, 0.3673], ["N", 0.1667, 0.1667, 0.3673], ["N", 0.3333, 0.5, 0.3673], ["N", 0.5, 0.8333, 0.3673], ["N", 0.5, 0.3333, 0.3673], ["N", 0.6667, 0.6667, 0.3673], ["N", 0.8333, 1.0, 0.3673], ["N", 0.6667, 0.1667, 0.3673], ["N", 0.8333, 0.5, 0.3673], ["N", 0.0, 0.8333, 0.3673], ["N", 1.0, 0.3333, 0.3673], ["H", 0.3333, 1.0, 0.3453], ["H", 0.1667, 0.1667, 0.3453], ["H", 0.3333, 0.5, 0.3453], ["H", 0.5, 0.8333, 0.3453], ["H", 0.6667, 0.6667, 0.3453], ["H", 0.6667, 0.1667, 0.3453], ["H", 0.8333, 0.5, 0.3453], ["H", 0.0, 0.8333, 0.3453], ["H", 1.0, 0.3333, 0.3453], ["Ga", 0.9983, 0.4954, 0.0019], ["Ga", 0.1626, 0.8346, 0.9998], ["Ga", 0.9995, 0.0013, 0.0019], ["Ga", 0.1685, 0.3358, 0.9983], ["Ga", 0.3282, 0.6662, 0.9968], ["Ga", 0.332, 0.1685, 0.9989], ["Ga", 0.4968, 0.5105, 0.9968], ["Ga", 0.6613, 0.8369, 0.0009], ["Ga", 0.4948, 0.9962, 0.9964], ["Ga", 0.6648, 0.3334, 0.0074], ["Ga", 0.8308, 0.6658, 0.002], ["Ga", 0.835, 0.1645, 0.9988], ["N", 0.1628, 0.6679, 0.0132], ["N", 0.3313, 0.0014, 0.0126], ["N", 0.1684, 0.1694, 0.0138], ["N", 0.3326, 0.5051, 0.014], ["N", 0.4907, 0.8328, 0.0134], ["N", 0.4984, 0.338, 0.0126], ["N", 0.6658, 0.67, 0.0137], ["N", 0.832, 0.0003, 0.0147], ["N", 0.6634, 0.1633, 0.0121], ["N", 0.8333, 0.4978, 0.0155], ["N", 0.9982, 0.8323, 0.0146], ["N", 0.9979, 0.33, 0.0142], ["Ga", 0.1677, 0.6675, 0.0555], ["Ga", 0.3333, 0.0001, 0.0551], ["Ga", 0.1672, 0.1681, 0.0557], ["Ga", 0.3332, 0.5013, 0.0552], ["Ga", 0.4973, 0.8324, 0.0553], ["Ga", 0.4973, 0.3345, 0.056], ["Ga", 0.6655, 0.6669, 0.0557], ["Ga", 0.8331, 0.9998, 0.0562], ["Ga", 0.6662, 0.1634, 0.0558], ["Ga", 0.8352, 0.5011, 0.0575], ["Ga", 0.0005, 0.8336, 0.0563], ["Ga", 0.0004, 0.3323, 0.0558], ["N", 0.0, 0.5, 0.0698], ["N", 0.1667, 0.8333, 0.0698], ["N", 0.0, 0.0, 0.0698], ["N", 0.1667, 0.3333, 0.0698], ["N", 0.3333, 0.6667, 0.0698], ["N", 0.3333, 0.1667, 0.0698], ["N", 0.5, 0.5, 0.0698], ["N", 0.6667, 0.8333, 0.0698], ["N", 0.5, 0.0, 0.0698], ["N", 0.6667, 0.3333, 0.0698], ["N", 0.8333, 0.6667, 0.0698], ["N", 0.8333, 0.1667, 0.0698], ["Ga", 0.0, 0.5, 0.112], ["Ga", 0.1667, 0.8333, 0.112], ["Ga", 0.0, 0.0, 0.112], ["Ga", 0.1667, 0.3333, 0.112], ["Ga", 0.3333, 0.6667, 0.112], ["Ga", 0.3333, 0.1667, 0.112], ["Ga", 0.5, 0.5, 0.112], ["Ga", 0.6667, 0.8333, 0.112], ["Ga", 0.5, 0.0, 0.112], ["Ga", 0.6667, 0.3333, 0.112], ["Ga", 0.8333, 0.6667, 0.112], ["Ga", 0.8333, 0.1667, 0.112], ["N", 0.1667, 0.6667, 0.1258], ["N", 0.3333, 1.0, 0.1258], ["N", 0.1667, 0.1667, 0.1258], ["N", 0.3333, 0.5, 0.1258], ["N", 0.5, 0.8333, 0.1258], ["N", 0.5, 0.3333, 0.1258], ["N", 0.6667, 0.6667, 0.1258], ["N", 0.8333, 1.0, 0.1258], ["N", 0.6667, 0.1667, 0.1258], ["N", 0.8333, 0.5, 0.1258], ["N", 0.0, 0.8333, 0.1258], ["N", 1.0, 0.3333, 0.1258], ["Ga", 0.1667, 0.6667, 0.1681], ["Ga", 0.3333, 1.0, 0.1681], ["Ga", 0.1667, 0.1667, 0.1681], ["Ga", 0.3333, 0.5, 0.1681], ["Ga", 0.5, 0.8333, 0.1681], ["Ga", 0.5, 0.3333, 0.1681], ["Ga", 0.6667, 0.6667, 0.1681], ["Ga", 0.8333, 1.0, 0.1681], ["Ga", 0.6667, 0.1667, 0.1681], ["Ga", 0.8333, 0.5, 0.1681], ["Ga", 0.0, 0.8333, 0.1681], ["Ga", 1.0, 0.3333, 0.1681], ["N", 0.0, 0.5, 0.1819], ["N", 0.1667, 0.8333, 0.1819], ["N", 0.0, 0.0, 0.1819], ["N", 0.1667, 0.3333, 0.1819], ["N", 0.3333, 0.6667, 0.1819], ["N", 0.3333, 0.1667, 0.1819], ["N", 0.5, 0.5, 0.1819], ["N", 0.6667, 0.8333, 0.1819], ["N", 0.5, 0.0, 0.1819], ["N", 0.6667, 0.3333, 0.1819], ["N", 0.8333, 0.6667, 0.1819], ["N", 0.8333, 0.1667, 0.1819], ["Ga", 0.0, 0.5, 0.2241], ["Ga", 0.1667, 0.8333, 0.2241], ["Ga", 0.0, 0.0, 0.2241], ["Ga", 0.1667, 0.3333, 0.2241], ["Ga", 0.3333, 0.6667, 0.2241], ["Ga", 0.3333, 0.1667, 0.2241], ["Ga", 0.5, 0.5, 0.2241], ["Ga", 0.6667, 0.8333, 0.2241], ["Ga", 0.5, 0.0, 0.2241], ["Ga", 0.6667, 0.3333, 0.2241], ["Ga", 0.8333, 0.6667, 0.2241], ["Ga", 0.8333, 0.1667, 0.2241], ["N", 0.1667, 0.6667, 0.2379], ["N", 0.3333, 1.0, 0.2379], ["N", 0.1667, 0.1667, 0.2379], ["N", 0.3333, 0.5, 0.2379], ["N", 0.5, 0.8333, 0.2379], ["N", 0.5, 0.3333, 0.2379], ["N", 0.6667, 0.6667, 0.2379], ["N", 0.8333, 1.0, 0.2379], ["N", 0.6667, 0.1667, 0.2379], ["N", 0.8333, 0.5, 0.2379], ["N", 0.0, 0.8333, 0.2379], ["N", 1.0, 0.3333, 0.2379], ["H", 0.3333, 1.0, 0.2599], ["H", 0.1667, 0.1667, 0.2599], ["H", 0.3333, 0.5, 0.2599], ["H", 0.5, 0.8333, 0.2599], ["H", 0.6667, 0.6667, 0.2599], ["H", 0.6667, 0.1667, 0.2599], ["H", 0.8333, 0.5, 0.2599], ["H", 0.0, 0.8333, 0.2599], ["H", 1.0, 0.3333, 0.2599], ["Sc", 0.9899, 0.6449, 0.9389], ["N", 0.0196, 0.1404, 0.7551], ["O", 0.1728, 0.9573, 0.6945], ["N", 0.6783, 0.7056, 0.8554], ["O", 0.0106, 0.4877, 0.9609], ["N", 0.2505, 0.7325, 0.8432], ["Sc", 0.5978, 0.9811, 0.7301], ["Sc", 0.9908, 0.8073, 0.6661], ["N", 0.1792, 0.3582, 0.9587], ["Sc", 0.1299, 0.2677, 0.8311], ["Sc", 0.8372, 0.9821, 0.6719], ["O", 0.033, 0.7233, 0.7459], ["Si", 0.6458, 0.3024, 0.8252], ["Si", 0.7719, 0.5329, 0.667], ["O", 0.4662, 0.0006, 0.957], ["N", 0.1892, 0.5906, 0.7921], ["N", 0.8109, 0.7984, 0.7485], ["Sc", 0.2251, 0.881, 0.8622], ["Sc", 0.9198, 0.3667, 0.8345], ["O", 0.0008, 0.9919, 0.9627], ["Sc", 0.6786, 0.5649, 0.9344], ["N", 0.6628, 0.6112, 0.7929], ["Sc", 0.3055, 0.8436, 0.9332], ["Sc", 0.565, 0.3246, 0.7232], ["Sc", 0.7559, 0.2793, 0.7678], ["Si", 0.0468, 0.105, 0.8908], ["O", 0.717, 0.2562, 0.9144], ["Sc", 0.951, 0.2299, 0.7207], ["O", 0.4162, 0.8954, 0.7014], ["O", 0.7135, 0.2549, 0.8515], ["O", 0.0027, 0.9923, 0.6455], ["Sc", 0.9689, 0.5373, 0.7249], ["N", 0.137, 0.4452, 0.8467], ["O", 0.3355, 0.1763, 0.9581], ["O", 0.8395, 0.1508, 0.9596], ["Sc", 0.1862, 0.169, 0.6711], ["O", 0.1366, 0.2988, 0.6438], ["Sc", 0.405, 0.0957, 0.7728], ["O", 0.671, 0.8652, 0.6439], ["O", 0.6619, 0.8867, 0.6985], ["O", 0.3271, 0.6808, 0.6466], ["O", 0.9563, 0.727, 0.8027], ["O", 0.4606, 0.6091, 0.6948], ["O", 0.3297, 0.0074, 0.9077], ["O", 0.4594, 0.4787, 0.6453], ["O", 0.9943, 0.9525, 0.908], ["O", 0.569, 0.1479, 0.7449], ["Sc", 0.8262, 0.7845, 0.887], ["Sc", 0.3547, 0.3475, 0.9347], ["Sc", 0.0173, 0.9237, 0.8261], ["O", 0.518, 0.1846, 0.6892], ["Si", 0.255, 0.5943, 0.8256], ["O", 0.1485, 0.8366, 0.958], ["Sc", 0.5006, 0.8136, 0.669], ["O", 0.7568, 0.4484, 0.7432], ["Sc", 0.899, 0.2737, 0.9262], ["O", 0.0184, 0.1153, 0.6966], ["O", 0.2606, 0.3171, 0.7967], ["O", 0.7935, 0.4006, 0.8053], ["O", 0.2107, 0.9526, 0.8215], ["N", 0.6375, 0.5089, 0.6915], ["O", 0.2118, 0.042, 0.7491], ["O", 0.4485, 0.2987, 0.7584], ["O", 0.8628, 0.1927, 0.6457], ["Sc", 0.2136, 0.5891, 0.8816], ["N", 0.5946, 0.4101, 0.8393], ["N", 0.9335, 0.5902, 0.6834], ["Sc", 0.4767, 0.4605, 0.8086], ["O", 0.9162, 0.5108, 0.8616], ["N", 0.1317, 0.7174, 0.9009], ["O", 0.8668, 0.9571, 0.8004], ["O", 0.0988, 0.4526, 0.9147], ["Sc", 0.6817, 0.7981, 0.7798], ["Si", 0.8998, 0.0997, 0.7825], ["Sc", 0.6842, 0.7253, 0.7132], ["N", 0.0566, 0.0909, 0.8554], ["Sc", 0.5068, 0.1685, 0.9278], ["N", 0.5392, 0.3604, 0.9149], ["N", 0.9573, 0.2405, 0.8056], ["O", 0.757, 0.1443, 0.7022], ["Sc", 0.2486, 0.2504, 0.7544], ["N", 0.9893, 0.7855, 0.8598], ["O", 0.7168, 0.3759, 0.648], ["Sc", 0.1688, 0.7678, 0.7982], ["O", 0.5508, 0.1781, 0.8034], ["N", 0.2986, 0.6629, 0.9546], ["O", 0.8342, 0.622, 0.9642], ["Si", 0.4742, 0.4753, 0.6798], ["O", 0.0334, 0.4712, 0.6388], ["N", 0.426, 0.6588, 0.8911], ["Sc", 0.347, 0.6254, 0.7303], ["N", 0.8124, 0.6653, 0.6439], ["Sc", 0.5162, 0.7071, 0.9357], ["Sc", 0.2219, 0.8567, 0.7298], ["Si", 0.5111, 0.6607, 0.8604], ["O", 0.3099, 0.1306, 0.6447], ["O", 0.5173, 0.0084, 0.6468], ["O", 0.6459, 0.871, 0.9631], ["Si", 0.0152, 0.3318, 0.655], ["O", 0.1679, 0.8116, 0.6464], ["O", 0.5338, 0.7693, 0.7476], ["O", 0.2544, 0.4337, 0.7433], ["Sc", 0.7711, 0.6144, 0.83], ["N", 0.7126, 0.7607, 0.922], ["O", 0.3524, 0.3266, 0.6939], ["Si", 0.9793, 0.6548, 0.8804], ["O", 0.3232, 0.8866, 0.7668], ["N", 0.4984, 0.532, 0.9569], ["N", 0.9477, 0.3695, 0.7484], ["Sc", 0.354, 0.0104, 0.6718], ["O", 0.0354, 0.3815, 0.6878], ["O", 0.9206, 0.1293, 0.9045], ["N", 0.4161, 0.599, 0.8294], ["O", 0.1934, 0.1944, 0.9093], ["O", 0.8729, 0.8446, 0.694], ["N", 0.8435, 0.5998, 0.9049], ["Sc", 0.1062, 0.398, 0.7748], ["Sc", 0.0035, 0.9615, 0.7313], ["Sc", 0.6722, 0.188, 0.6687], ["O", 0.7495, 0.0645, 0.7657], ["Sc", 0.831, 0.9629, 0.9397], ["O", 0.1887, 0.6528, 0.7125], ["Sc", 0.8341, 0.6422, 0.767], ["Sc", 0.6975, 0.3883, 0.8845], ["Si", 0.1644, 0.4935, 0.9477], ["Sc", 0.1594, 0.0219, 0.9356], ["Sc", 0.1357, 0.6281, 0.6692]]}, "definitions": "The barrier for holes is the channel's valence edge less the insulator's, and that for electrons is the insulator's conduction edge less the channel's. By our own rule, the glass's valence edge passes over one filled level for every 20 anions, which in oxides usually puts it 0.2 to 0.7 eV under the highest, and with nitrogen can put it further. Its conduction edge passes over up to as many empty levels that are spread over fewer than ten atoms.", "run_times": ["r²SCAN and HSE06 on the channel's crystal (4 atoms): 11 s on 16 vCPUs (Intel Xeon).", "melt, quench and vibrations of the glass with PET-MAD, 6 runs (110 atoms): 1,286 to 1,954 s each on 4 vCPUs (AMD EPYC, Intel Xeon).", "r²SCAN relaxation of the glass in the DFT code, 6 runs (110 atoms): 197 to 553 s each on 16 vCPUs (Intel Xeon).", "levels of the glass in the DFT code, once with HSE06 and twice with dielectric-dependent PBE0, 6 runs (110 atoms): 325 to 717 s each on 16 vCPUs (Intel Xeon).", "melt and quench of the insulator on the channel with PET-MAD, 10 runs (295 atoms): 1,172 to 1,788 s each on 16 vCPUs (AMD EPYC).", "r²SCAN relaxation of the stack in the DFT code, 10 runs (385 atoms): 402 to 968 s each on 16 vCPUs (Intel Xeon)."]}